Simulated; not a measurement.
{"formula": "Sr3PtCu", "space_group": "P2_1/m", "property": "plasma frequency and Fermi velocity", "method": {"name": "r²SCAN", "program": "The DFT code and BoltzTraP2 26.3.1", "known_error": "In our tests on 28 metals, its plasma frequencies missed the measured ones by 13% in the median and were mostly too high, most of all in the magnets Fe and FeSn, at 1.7 and 2.6 times the measured."}, "notes": ["BoltzTraP2 interpolated the bands from 1284 irreducible k-points. The sums over the Fermi surface are at 300 K, without spin–orbit coupling. The plasma frequency is Drude's, unscreened. All electrons are taken to have one mean free path λ, which isn't calculated. Correlations that make electrons heavier are left out."], "values": {"plasma_frequency_eV": 3.0, "rms_fermi_velocity_1e5_m_per_s": 4.48, "resistivity_times_mean_free_path_1e-16_ohm_m2": 26.0, "lowest_plasma_frequency_eV": 2.67, "highest_plasma_frequency_eV": 3.22, "resistivity_times_mean_free_path_along_best_axis_1e-16_ohm_m2": 23.1, "resistivity_times_mean_free_path_along_worst_axis_1e-16_ohm_m2": 31.0}, "structure": {"cell": {"a": 7.311, "b": 4.212, "c": 10.97, "beta": 103.83}, "sites": [["Sr", "2e", 0.2215, 0.25, 0.0662], ["Sr", "2e", 0.2583, 0.25, 0.429], ["Sr", "2e", 0.7605, 0.25, 0.2455], ["Pt", "2e", 0.9302, 0.25, 0.7826], ["Cu", "2e", 0.5705, 0.25, 0.7208]], "relaxed_in": "r²SCAN", "starting_structure": "a calculated one from the Alexandria database"}, "ground_state": {"method": "r²SCAN", "program": "dft", "energy_above_hull_meV_per_atom": 65, "magnetic_order": "none"}, "notes_on_the_results": {"notes": ["The plasma frequency is 3.22 eV at 17° from a, 3.09 at 17° from the normal to the ab plane and 2.67 along b, with a root mean square of 3.00. On their own k-mesh, these sums have 0.57 states per eV and atom at the Fermi level.", "The resistivity times λ is 23.1 × 10⁻¹⁶ Ω m² at 9° from [10−1], 25.0 at 14° from [101] and 31.0 along b, with a harmonic mean of 26.0."]}, "run_times": {"this_property": ["r²SCAN single point with band energies, 8 runs (10 atoms, 144 k-points): from 12 s (bands at 77 k-points) to 29 s (bands at 642 k-points) on 16 vCPUs (AMD EPYC), summing to 2.8 min.", "BoltzTraP2, band interpolation and Boltzmann transport, 4 runs (10 atoms, 8 bands): from 4 s (77 irreducible k-points) to 10 s (1,284 irreducible k-points) on 4 vCPUs (AMD EPYC), summing to 26 s.", "Together these used 46 vCPU-minutes."]}}